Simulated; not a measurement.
{"formula": "YNiAl", "space_group": "P-62m", "property": "relaxed structure and ground state", "method": {"name": "HSEsol", "program": "dft", "in_general": "The crystal is relaxed with density functional theory in a plane-wave PAW code, using HSEsol, a hybrid of PBEsol with a quarter of exact exchange at short range, with spin. DFT starts from a learned potential's guess (PET-MAD or PET-OMat) where that lies near the starting structure, and from the starting structure too where the guess goes far. A few collinear magnetic orders are tried wherever a moment survives, and the relaxation keeps the starting symmetry unless such an order lowers it. All this is at 0 K, for perfectly ordered crystals, without zero-point energy, spin–orbit coupling, a Hubbard U or long-range dispersion forces. Here r²SCAN relaxes each crystal first and searches its magnetic orders. HSEsol then relaxes it again on a coarser k-mesh, and its energy is corrected to the usual mesh by the change that r²SCAN shows between the two. In HSE06, where we tested it, that leaves an error of about 2 meV per atom in an insulator, and up to 20 in a metal. Where both functionals give a crystal no moments and a gap of over 0.15 eV, and r²SCAN shows that the coarser mesh displaces its structure, that is corrected in the same way.", "caveats": ["Elemental Ni's magnetic order and energy are in doubt, since its d orbitals have several states. In our tests in HSE06, a ferromagnet of lower symmetry lay 0.05 eV per atom below the cubic one that was compared.", "HSEsol keeps HSE06's screening length, which HSE06's authors chose partly by its agreement with 13 solids' measured band gaps."]}, "notes": ["HSEsol began from r²SCAN's result, and ran on a coarser k-mesh. Its energy is corrected to the usual mesh by the change that r²SCAN shows between the two, which in a metal leaves it uncertain by 5 to 20 meV per atom.", "Elemental Ni's magnetic order and energy are in doubt, since its d orbitals have several states. In our tests in HSE06, a ferromagnet of lower symmetry lay 0.05 eV per atom below the cubic one that was compared."], "values": {"volume_Å3_per_atom": 17.64, "density_g_per_cm3": 5.48, "formation_energy_eV_per_atom": -0.64, "band_gap_eV": 0.0, "magnetic_order": "none"}, "structure": {"cell": {"a": 6.92, "c": 3.829}, "sites": [["Y", "3f", 0.4168, 0, 0], ["Ni", "1a", 0, 0, 0], ["Ni", "2d", "1/3", "2/3", 0.5], ["Al", "3g", 0.7672, 0, 0.5]], "relaxed_in": "HSEsol", "starting_structure": "a calculated one from the Materials Project", "before_relaxation": {"space_group": "P-62m", "cell": {"a": 6.938, "c": 3.888}, "sites": [["Y", "3f", 0.417, 0, 0], ["Ni", "1a", 0, 0, 0], ["Ni", "2d", "1/3", "2/3", 0.5], ["Al", "3g", 0.7675, 0, 0.5]]}}, "notes_on_the_results": {"notes": ["Relaxed YNiAl: space group P-62m, 9 atoms in the primitive cell, 17.64 Å³ per atom, 5.48 g/cm³", "Neighbours: Y has 5 Ni (4 at 2.83 and 1 at 2.88 Å), 6 Al (2 at 3.09 and 4 at 3.15 Å) and 4 Y at 3.60 Å. Ni1 has 6 Al at 2.50 Å and 3 Y at 2.88 Å. Ni2 has 3 Al at 2.72 Å and 6 Y at 2.83 Å. Al has 4 Ni (2 at 2.50 and 2 at 2.72 Å), 2 Al at 2.79 Å and 6 Y (2 at 3.09 and 4 at 3.15 Å). The shortest Ni–Ni distance is 3.83 Å.", "Formation energy: −0.640 eV per atom, from hcp Y (space group P6_3/mmc, ferromagnetic in the lowest state that our search found in HSEsol, unlike the real metal), ferromagnetic fcc Ni (space group Fm-3m) and fcc Al (space group Fm-3m).", "Magnetism: no moments. No lower state with moments came from a search in r²SCAN, or from a start with high spins in HSEsol.", "r²SCAN had relaxed the crystal to 18.05 Å³ per atom.", "Band gap (HSEsol): none, so it is a metal."]}, "run_times": {"this_calculation": ["r²SCAN single point, 7 runs (9 atoms): from 5 s (112 k-points) to 31 s (637 k-points) on 4 vCPUs, summing to 1.8 min.", "r²SCAN relaxation, 2 runs (9 atoms, 5 steps): 35 s (637 k-points) and 37 s (270 k-points) on 4 vCPUs (Intel Xeon).", "HSEsol single point, 3 runs (9 atoms, 112 k-points): from 35 s to 2.0 min (spin-polarised) on 16 vCPUs, summing to 3.7 min.", "HSEsol relaxation (9 atoms, 112 k-points, 5 steps): 6.0 min on 16 vCPUs (Intel Xeon).", "Together these used 2.8 vCPU-hours."]}}